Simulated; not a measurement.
{"formula": "Zr2PtAl3", "space_group": "R-3m", "property": "electric field gradients and quadrupole couplings", "method": {"name": "r²SCAN", "program": "dft", "known_error": "These runs use the DFT code's usual PAW data, as the ground state did."}, "notes": ["The gradients are for atoms at rest. Vzz is the tensor's principal value of largest size. A coupling is the size of eQVzz/h, for the isotope's tabulated quadrupole moment Q (Stone, IAEA, INDC(NDS)-0833, 2021).", "Spin–orbit coupling is left out, which can move the gradients at and beside Pt. In our tests it moved some heavy elements' by next to nothing, and Bi's in Bi₂Se₃ by over half.", "We haven't compared a gradient at Pt with measurement, so the known error doesn't cover it.", "The gradients are those of the magnetic state, whose order, uneven filling of the orbitals or slight distortion can give a site a gradient or an asymmetry that the structure's symmetry forbids. Where it makes a site's atoms differ, the largest is given. An NQR line leaves out the hyperfine field of that order, which would split it."], "caution": "Some of these results are doubtful; see the notes after them.", "values": {"sites": {"Zr": {"Vzz_1e21_V_per_m2": -1.73, "asymmetry": 0.0, "isotope": "91Zr", "quadrupole_coupling_size_MHz": 7.35, "highest_NQR_line_MHz": 2.2}, "Pt": {"Vzz_1e21_V_per_m2": 13.7, "asymmetry": 0.0, "Vzz_axis": "along c"}, "Al": {"Vzz_1e21_V_per_m2": -1.1, "asymmetry": 0.81, "isotope": "27Al", "quadrupole_coupling_size_MHz": 3.89, "highest_NQR_line_MHz": 1.06}}}, "structure": {"cell": {"a": 5.313, "c": 12.693}, "sites": [["Zr", "6c", 0, 0, 0.3742], ["Pt", "3a", 0, 0, 0], ["Al", "9d", 0.5, 0, 0.5]], "relaxed_in": "r²SCAN", "starting_structure": "a calculated one from the Alexandria database"}, "ground_state": {"method": "r²SCAN", "program": "dft", "energy_above_hull_meV_per_atom": 0, "magnetic_order": "antiferromagnetic"}, "notes_on_the_results": {"notes": ["By Löwdin's projections in the DFT code, Pt's d orbitals hold 8.95 electrons, and dxy + dx²−y² − (dxz + dyz)/2 − dz² is −0.02, with z along the axis of Vzz. These counts move charge from anions to cations, so they compare only between sites with like neighbours, and to about 0.03 electron. A positive imbalance makes Vzz more positive, but uneven p orbitals, which aren't counted, often outweigh it.", "The gradient at Pt is what is left of large parts that cancel.", "At Zr and Al, a coarser mesh of k-points may change the gradient by up to a quarter, or by 0.04 × 10²¹ V/m² where it is small.", "Where the asymmetry is near 1, Vzz's sign and axis say little.", "The remaining notes are on the crystal's structure and ground state.", "Only some starts reach its moments, and DFT often gives such a metal moments that the real one lacks, so this one's may not be real.", "We don't give the band gap with spin–orbit coupling, which is in doubt."]}, "run_times": {"this_property": ["r²SCAN single point with electric field gradients (12 atoms, 864 k-points, spin-polarised): 2.5 min on 4 vCPUs (Intel Xeon).", "r²SCAN single point with electric field gradients on a coarser k-mesh as a check (12 atoms, 500 k-points, spin-polarised): 45 s on 4 vCPUs (Intel Xeon).", "r²SCAN single point (12 atoms, 512 k-points, spin-polarised): 19 s on 16 vCPUs (AMD EPYC).", "Together these used 18 vCPU-minutes."]}}